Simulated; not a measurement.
{"material": "ErGa₃ on AlGaN₂(000-1)", "family": "contacts to nitride semiconductors", "design": {"semiconductor": "AlGaN2", "face": "(000-1)", "contact": "ErGa3"}, "name": "ErGa₃ on AlGaN₂(000-1)", "semiconductor": "AlGaN2", "semiconductor_face": "(000-1)", "contact": "ErGa3", "contact_structure": "relaxed from COD 1525486", "contact_space_group": "Pm-3m", "spin": "none, so any magnetic order is left out", "terminating_element": null, "segregated_element": null, "method": "Periodic cells of alternating semiconductor and contact, each with two interfaces and its own orientation of the contact, which takes the strain. The learned potential PET-MAD chose each cell's endings and arrangement. Our DFT code then relaxed all but the semiconductor's middle in r²SCAN (PAW, 480 eV). That build's own runs of the bulk crystals set its energies and levels against tables of the crystals' lattices, energies of formation and HSE06 band edges. A barrier joins r²SCAN's Fermi level to the bulk's HSE06 band edges through the electrostatic potential in that middle, with spin–orbit coupling in the valence edge. It is the named face's, and the interface energy is the mean of that face's and the opposite one's. The interface energy is against the bulk semiconductor and the strained contact, whose strain energy is the learned potential's, at the chemical potentials given, which are in the middle of any range that is left free, and against the pure element for any added atoms. That with no reservoir has each cell at the potentials that favour it least, of those that the two crystals allow with the difference between the two mixed elements held as given. A relaxation has settled once its forces are under 0.12 eV/Å and the next step promises under 0.03 eV, or once they are under 0.35 eV/Å and two steps have gained under 0.03 eV.", "check_against_measurements": {"summary": "This method failed its comparison with measurements on such contacts. Against published electron barriers of 13 contacts on GaN and AlN, it was 1.16 eV off (root mean square), though studies of n-type and p-type layers differ by more than that among themselves. Within one study, the difference between two contacts was 1.00 eV off, which is worse than the 0.42 eV of predicting none. AlGaN₂, BN, most compounds and interface energies are unchecked. That comparison came before the search was made to favour stoichiometric faces, and a rerun of most of its cases was still worse than predicting none. The calculated gaps of GaN and AlN are 3.15 and 5.61 eV, against a measured 3.43 (Liu et al., MRS Proceedings) and 6.02 (Physical Review B 82, 075208, 2010). So these values are this method's, and aren't known to be a real contact's.", "properties": {}}, "notes": ["across this face the ordered alloy is a stack of pure planes, and each face is tried with only three of its four endings, so which parent compound's layer the contact meets, and a surplus of up to a plane, needn't be a preference", "on this polar face the barrier is rough, as the potential's slope in the semiconductor's middle is followed in a straight line to the face", "the 4f electrons of Er are held in the core, as for a trivalent atom", "every interface is clean and at 0 K; the search lets the outer 3 to 4 Å of each crystal mix, which for a reactive metal can take up most or all of the contact, as that may be only 11 Å thick", "the search is short and can miss the lowest arrangement, and the barriers have no image lowering or band bending", "the k-mesh is shifted to leave out the zone's centre, so states at a band's very edge aren't sampled; a negative barrier means that the Fermi level lies in the band, and its size is rough", "VASP supplied the band edges' small steps from the k-mesh to the true extrema, and the spin–orbit shift", "the learned potential was given Y in place of Er", "the two mixed elements' chemical potentials differ as the energies of formation of AlN and GaN do, or as nearly as the contact allows", "in choosing the cells, any more or less N than a stoichiometric face has was priced at whichever end of the semiconductor's range of chemical potentials favours it least", "AlGaN₂ is an ordered crystal, which stands for the alloy with equal parts", "the search could add or remove outer atoms, so the element that meets the contact needn't be the one that usually ends this face"], "electron_barrier_eV": 2.29, "hole_barrier_eV": 1.9, "hse06_band_gap_eV": 4.18, "interface_energy_J_per_m2": 1.03, "interface_energy_with_no_reservoir_J_per_m2": 1.82, "values_are": "means over the cells", "cells_without_a_result": 0, "barrier_standard_error_eV": 0.4, "barrier_standard_error_is": "from these cells' scatter", "chemical_potentials_against_the_elements_eV": {"Al": -2.32, "Ga": -0.36, "N": -0.93, "Er": -1.08}, "cells": [{"contact_face": "(111)", "contact_strains_percent": [5.8, 5.8], "area_angstrom2": 34.3, "formula": "Al16Er8Ga32N35", "electron_barrier_eV": 2.69, "hole_barrier_eV": 1.49, "interface_energy_J_per_m2": 0.89, "rough_electron_barrier_at_the_opposite_face_eV": 2.56, "k_mesh": [6, 6, 1], "largest_force_eV_per_angstrom": 0.085, "relaxation_settled": true, "thickest_mixed_layer_angstrom": 1.4, "contact_atoms": 24, "contact_atoms_over_3.6_angstrom_from_the_semiconductors": 17, "structure_from_the_learned_potential": {"lattice_angstrom": [[6.291, 0.0, 0.0], [3.145, 5.448, 0.0], [-1.859, 1.14, 37.205]], "species": ["Ga", "Ga", "Ga", "Er", "Ga", "Ga", "Er", "Ga", "N", "N", "Er", "Ga", "Ga", "N", "N", "N", "Ga", "N", "Ga", "Al", "Al", "Al", "Al", "N", "N", "N", "N", "Ga", "Ga", "Ga", "Ga", "N", "N", "N", "N", "Al", "Al", "Al", "Al", "N", "N", "N", "N", "Ga", "Ga", "Ga", "Ga", "N", "N", "N", "N", "Al", "Al", "Al", "Al", "N", "N", "N", "N", "Ga", "Ga", "Ga", "Ga", "N", "N", "N", "N", "Al", "Al", "Al", "Al", "N", "N", "N", "N", "Er", "Er", "N", "Ga", "Er", "Ga", "Ga", "Ga", "Ga", "Ga", "Ga", "Er", "Ga", "Ga", "Ga", "Er"], "cartesian_positions_angstrom": [[8.35, 4.45, -14.716], [6.579, 1.153, -14.75], [4.235, 4.481, -13.364], [3.392, 1.616, -14.393], [6.451, 3.368, -13.442], [1.188, 1.282, -12.218], [8.282, 4.732, -11.263], [2.57, 1.53, -10.157], [3.087, 3.465, -9.905], [4.486, 0.92, -9.959], [5.098, 2.922, -10.626], [3.123, 3.637, -7.975], [4.698, 0.88, -8.006], [7.869, 2.732, -7.243], [4.701, 2.706, -7.311], [3.153, -0.005, -7.249], [1.584, 0.913, -7.983], [9.436, 5.457, -7.336], [6.304, 3.633, -7.842], [0.002, 0.004, -5.407], [7.869, 2.722, -5.353], [6.293, 5.449, -5.357], [4.712, 2.716, -5.383], [4.723, 0.905, -4.819], [6.284, 3.625, -4.816], [1.57, 0.904, -4.816], [3.15, 3.638, -4.823], [4.718, 0.908, -2.846], [6.291, 3.632, -2.846], [1.573, 0.908, -2.846], [3.145, 3.632, -2.846], [0.0, 0.0, -2.178], [7.864, 2.724, -2.178], [6.291, 5.448, -2.178], [4.718, 2.724, -2.178], [0.0, 0.0, -0.286], [7.864, 2.724, -0.286], [6.291, 5.448, -0.286], [4.718, 2.724, -0.286], [4.718, 0.908, 0.286], [6.291, 3.632, 0.286], [1.573, 0.908, 0.286], [3.145, 3.632, 0.286], [4.718, 0.908, 2.252], [6.291, 3.632, 2.252], [1.573, 0.908, 2.252], [3.145, 3.632, 2.252], [0.0, 0.0, 2.919], [7.864, 2.724, 2.919], [6.291, 5.448, 2.919], [4.718, 2.724, 2.919], [0.001, 0.003, 4.816], [7.863, 2.722, 4.816], [6.292, 5.448, 4.81], [4.722, 2.722, 4.816], [4.714, 0.904, 5.391], [6.292, 3.637, 5.392], [1.578, 0.905, 5.394], [3.146, 3.632, 5.37], [3.149, 3.634, 7.317], [6.29, 3.654, 7.362], [1.592, 0.896, 7.364], [4.7, 0.897, 7.361], [4.714, 2.726, 7.977], [3.145, 5.443, 7.977], [7.87, 2.728, 7.979], [3.146, -0.001, 8.097], [9.424, 5.437, 9.852], [4.704, 2.719, 9.851], [1.615, 2.748, 9.844], [3.159, 0.007, 10.091], [3.155, 3.638, 10.474], [4.772, 0.94, 10.534], [1.514, 0.933, 10.536], [6.283, 3.567, 10.538], [6.468, 1.911, 12.117], [3.312, 3.704, 12.746], [1.657, 2.773, 13.473], [4.57, 0.863, 14.4], [7.747, 2.674, 15.552], [3.34, 5.265, 15.688], [4.642, 3.022, 15.778], [5.904, 5.227, 15.756], [3.131, 3.682, 17.981], [6.199, 3.641, 18.119], [1.49, 0.716, 17.984], [4.632, 0.901, 17.963], [6.243, 1.885, 20.317], [2.811, 1.9, 20.236], [7.695, 4.5, 20.341], [4.498, 4.559, 20.525]]}, "structure_relaxed_in_r2scan": {"lattice_angstrom": [[6.291, 0.0, 0.0], [3.145, 5.448, 0.0], [-1.688, 1.181, 36.966]], "species": ["Ga", "Ga", "Ga", "Er", "Ga", "Ga", "Er", "Ga", "N", "N", "Er", "Ga", "Ga", "N", "N", "N", "Ga", "N", "Ga", "Al", "Al", "Al", "Al", "N", "N", "N", "N", "Ga", "Ga", "Ga", "Ga", "N", "N", "N", "N", "Al", "Al", "Al", "Al", "N", "N", "N", "N", "Ga", "Ga", "Ga", "Ga", "N", "N", "N", "N", "Al", "Al", "Al", "Al", "N", "N", "N", "N", "Ga", "Ga", "Ga", "Ga", "N", "N", "N", "N", "Al", "Al", "Al", "Al", "N", "N", "N", "N", "Er", "Er", "N", "Ga", "Er", "Ga", "Ga", "Ga", "Ga", "Ga", "Ga", "Er", "Ga", "Ga", "Ga", "Er"], "cartesian_positions_angstrom": [[8.227, 4.435, -14.653], [6.444, 1.13, -14.686], [4.104, 4.448, -13.316], [3.248, 1.595, -14.362], [6.348, 3.332, -13.403], [1.172, 1.26, -12.168], [8.135, 4.646, -11.118], [2.551, 1.497, -10.106], [3.059, 3.451, -9.874], [4.503, 0.933, -9.954], [5.002, 2.92, -10.625], [3.142, 3.631, -7.939], [4.716, 0.902, -7.98], [7.866, 2.742, -7.241], [4.736, 2.725, -7.305], [3.178, -0.012, -7.246], [1.604, 0.915, -7.9], [9.448, 5.459, -7.319], [6.337, 3.653, -8.046], [0.008, 0.005, -5.397], [7.867, 2.732, -5.367], [6.306, 5.444, -5.37], [4.735, 2.728, -5.402], [4.733, 0.913, -4.81], [6.295, 3.632, -4.793], [1.58, 0.908, -4.808], [3.159, 3.639, -4.814], [4.718, 0.908, -2.846], [6.291, 3.632, -2.846], [1.573, 0.908, -2.846], [3.145, 3.632, -2.846], [0.0, 0.0, -2.178], [7.864, 2.724, -2.178], [6.291, 5.448, -2.178], [4.718, 2.724, -2.178], [0.0, 0.0, -0.286], [7.864, 2.724, -0.286], [6.291, 5.448, -0.286], [4.718, 2.724, -0.286], [4.718, 0.908, 0.286], [6.291, 3.632, 0.286], [1.573, 0.908, 0.286], [3.145, 3.632, 0.286], [4.718, 0.908, 2.252], [6.291, 3.632, 2.252], [1.573, 0.908, 2.252], [3.145, 3.632, 2.252], [0.0, 0.0, 2.919], [7.864, 2.724, 2.919], [6.291, 5.448, 2.919], [4.718, 2.724, 2.919], [0.001, -0.002, 4.817], [7.863, 2.718, 4.817], [6.292, 5.444, 4.812], [4.722, 2.717, 4.818], [4.715, 0.899, 5.396], [6.293, 3.632, 5.394], [1.579, 0.9, 5.397], [3.147, 3.627, 5.372], [3.152, 3.624, 7.32], [6.292, 3.645, 7.366], [1.594, 0.883, 7.369], [4.702, 0.885, 7.37], [4.717, 2.716, 7.978], [3.149, 5.431, 7.989], [7.872, 2.716, 7.982], [3.148, -0.012, 8.108], [9.43, 5.417, 9.869], [4.712, 2.706, 9.853], [1.621, 2.737, 9.846], [3.165, -0.01, 10.102], [3.161, 3.618, 10.481], [4.781, 0.932, 10.539], [1.523, 0.919, 10.55], [6.287, 3.548, 10.549], [6.485, 1.892, 12.089], [3.34, 3.552, 12.715], [1.615, 2.794, 13.44], [4.526, 0.922, 14.284], [7.685, 2.728, 15.493], [3.287, 5.312, 15.588], [4.588, 3.056, 15.72], [5.878, 5.298, 15.676], [3.094, 3.734, 17.881], [6.098, 3.731, 17.972], [1.446, 0.784, 17.884], [4.59, 0.947, 17.852], [6.292, 1.974, 20.105], [2.84, 1.932, 20.078], [7.69, 4.461, 20.131], [4.52, 4.614, 20.423]]}}, {"contact_face": "(111)", "contact_strains_percent": [5.8, 5.8], "area_angstrom2": 34.3, "formula": "Al16Er8Ga34N34", "electron_barrier_eV": 1.88, "hole_barrier_eV": 2.3, "interface_energy_J_per_m2": 1.16, "rough_electron_barrier_at_the_opposite_face_eV": 0.62, "depth_of_the_deepest_atom_whose_bonding_differs_from_the_bulks_angstrom": 5.1, "k_mesh": [6, 6, 1], "largest_force_eV_per_angstrom": 0.071, "relaxation_settled": true, "thickest_mixed_layer_angstrom": 0.0, "contact_atoms": 26, "contact_atoms_over_3.6_angstrom_from_the_semiconductors": 16, "structure_from_the_learned_potential": {"lattice_angstrom": [[6.291, 0.0, 0.0], [3.145, 5.448, 0.0], [1.395, -1.987, 37.06]], "species": ["Ga", "Ga", "Ga", "Er", "Ga", "Ga", "Ga", "Er", "Er", "N", "N", "Er", "Ga", "N", "Ga", "N", "N", "Ga", "N", "Ga", "Al", "Al", "Al", "Al", "N", "N", "N", "N", "Ga", "Ga", "Ga", "Ga", "N", "N", "N", "N", "Al", "Al", "Al", "Al", "N", "N", "N", "N", "Ga", "Ga", "Ga", "Ga", "N", "N", "N", "N", "Al", "Al", "Al", "Al", "N", "N", "N", "N", "Ga", "Ga", "Ga", "Ga", "N", "N", "N", "N", "Al", "Al", "Al", "Al", "N", "N", "N", "N", "Ga", "Ga", "Ga", "Er", "Er", "Ga", "Ga", "Ga", "Ga", "Ga", "Ga", "Er", "Ga", "Ga", "Ga", "Er"], "cartesian_positions_angstrom": [[1.613, 2.049, -15.003], [4.227, 1.987, -14.849], [6.012, 5.2, -14.815], [2.9, 4.902, -15.044], [4.692, 3.73, -13.055], [6.234, 1.573, -13.067], [7.343, 3.88, -13.045], [2.905, 1.403, -11.073], [9.161, 4.944, -10.877], [4.977, 5.144, -10.046], [4.863, 1.221, -9.988], [6.07, 3.132, -10.393], [1.624, 0.15, -8.253], [8.354, 3.091, -9.71], [4.758, 0.923, -8.099], [9.408, 5.339, -7.368], [4.709, 2.729, -7.322], [2.836, 3.39, -7.923], [3.232, -0.018, -7.277], [6.549, 3.47, -7.308], [-0.001, -0.007, -5.446], [7.888, 2.709, -5.283], [6.3, 5.499, -5.379], [4.678, 2.701, -5.394], [4.732, 0.906, -4.832], [6.273, 3.64, -4.878], [1.563, 0.897, -4.84], [3.149, 3.637, -4.824], [4.718, 0.908, -2.846], [6.291, 3.632, -2.846], [1.573, 0.908, -2.846], [3.145, 3.632, -2.846], [0.0, 0.0, -2.178], [7.864, 2.724, -2.178], [6.291, 5.448, -2.178], [4.718, 2.724, -2.178], [0.0, 0.0, -0.286], [7.864, 2.724, -0.286], [6.291, 5.448, -0.286], [4.718, 2.724, -0.286], [4.718, 0.908, 0.286], [6.291, 3.632, 0.286], [1.573, 0.908, 0.286], [3.145, 3.632, 0.286], [4.718, 0.908, 2.252], [6.291, 3.632, 2.252], [1.573, 0.908, 2.252], [3.145, 3.632, 2.252], [0.0, 0.0, 2.919], [7.864, 2.724, 2.919], [6.291, 5.448, 2.919], [4.718, 2.724, 2.919], [0.003, 0.001, 4.811], [7.865, 2.723, 4.811], [6.29, 5.449, 4.81], [4.72, 2.724, 4.808], [4.718, 0.908, 5.388], [6.29, 3.632, 5.389], [1.573, 0.908, 5.395], [3.147, 3.631, 5.389], [1.573, 0.909, 7.356], [3.149, 3.632, 7.343], [6.289, 3.636, 7.342], [4.716, 0.908, 7.342], [3.14, 5.445, 8.018], [1.572, 2.733, 8.015], [6.294, 5.448, 8.027], [4.721, 2.722, 8.031], [-0.0, 0.007, 9.894], [1.567, 2.728, 9.889], [3.138, 0.011, 9.913], [4.738, 2.711, 9.914], [3.146, 3.63, 10.484], [6.294, 3.627, 10.515], [4.729, 0.906, 10.522], [1.56, 0.92, 10.468], [6.18, 3.971, 12.506], [3.32, 3.564, 12.44], [4.411, 0.819, 12.539], [1.371, 1.059, 12.705], [4.475, 2.849, 14.944], [8.999, 5.527, 14.825], [5.397, 5.956, 15.495], [7.629, 3.256, 14.66], [4.328, 4.47, 17.572], [6.204, 1.798, 17.186], [2.956, 2.083, 17.571], [7.462, 4.689, 17.284], [4.307, 1.073, 19.691], [2.492, 3.952, 19.852], [5.902, 3.822, 19.714], [1.133, 1.102, 19.868]]}, "structure_relaxed_in_r2scan": {"lattice_angstrom": [[6.291, 0.0, 0.0], [3.145, 5.448, 0.0], [1.446, -1.947, 36.724]], "species": ["Ga", "Ga", "Ga", "Er", "Ga", "Ga", "Ga", "Er", "Er", "N", "N", "Er", "Ga", "N", "Ga", "N", "N", "Ga", "N", "Ga", "Al", "Al", "Al", "Al", "N", "N", "N", "N", "Ga", "Ga", "Ga", "Ga", "N", "N", "N", "N", "Al", "Al", "Al", "Al", "N", "N", "N", "N", "Ga", "Ga", "Ga", "Ga", "N", "N", "N", "N", "Al", "Al", "Al", "Al", "N", "N", "N", "N", "Ga", "Ga", "Ga", "Ga", "N", "N", "N", "N", "Al", "Al", "Al", "Al", "N", "N", "N", "N", "Ga", "Ga", "Ga", "Er", "Er", "Ga", "Ga", "Ga", "Ga", "Ga", "Ga", "Er", "Ga", "Ga", "Ga", "Er"], "cartesian_positions_angstrom": [[1.636, 2.027, -14.91], [4.278, 1.919, -14.795], [6.056, 5.13, -14.77], [2.951, 4.869, -14.95], [4.706, 3.656, -12.99], [6.307, 1.51, -12.983], [7.397, 3.878, -12.953], [2.988, 1.367, -10.998], [9.226, 4.907, -10.801], [5.041, 5.114, -10.026], [4.928, 1.179, -9.956], [6.148, 3.095, -10.388], [1.624, 0.14, -8.247], [8.48, 3.046, -9.693], [4.747, 0.914, -8.074], [9.403, 5.323, -7.352], [4.598, 2.688, -7.26], [2.837, 3.343, -7.872], [3.221, -0.061, -7.267], [6.488, 3.4, -7.536], [0.003, -0.004, -5.444], [7.89, 2.731, -5.342], [6.3, 5.472, -5.397], [4.672, 2.7, -5.379], [4.73, 0.894, -4.807], [6.276, 3.63, -4.836], [1.572, 0.912, -4.836], [3.145, 3.651, -4.783], [4.718, 0.908, -2.846], [6.291, 3.632, -2.846], [1.573, 0.908, -2.846], [3.145, 3.632, -2.846], [0.0, 0.0, -2.178], [7.864, 2.724, -2.178], [6.291, 5.448, -2.178], [4.718, 2.724, -2.178], [0.0, 0.0, -0.286], [7.864, 2.724, -0.286], [6.291, 5.448, -0.286], [4.718, 2.724, -0.286], [4.718, 0.908, 0.286], [6.291, 3.632, 0.286], [1.573, 0.908, 0.286], [3.145, 3.632, 0.286], [4.718, 0.908, 2.252], [6.291, 3.632, 2.252], [1.573, 0.908, 2.252], [3.145, 3.632, 2.252], [0.0, 0.0, 2.919], [7.864, 2.724, 2.919], [6.291, 5.448, 2.919], [4.718, 2.724, 2.919], [-0.0, 0.0, 4.818], [7.863, 2.724, 4.818], [6.29, 5.448, 4.816], [4.718, 2.724, 4.816], [4.717, 0.909, 5.384], [6.29, 3.632, 5.383], [1.573, 0.908, 5.384], [3.146, 3.631, 5.382], [1.573, 0.907, 7.355], [3.147, 3.63, 7.349], [6.289, 3.634, 7.35], [4.714, 0.908, 7.351], [3.141, 5.447, 7.997], [1.572, 2.727, 7.997], [6.29, 5.447, 8.01], [4.719, 2.724, 8.013], [-0.005, 0.006, 9.891], [1.565, 2.722, 9.892], [3.138, 0.002, 9.916], [4.733, 2.716, 9.918], [3.142, 3.634, 10.445], [6.298, 3.625, 10.48], [4.723, 0.907, 10.477], [1.561, 0.912, 10.457], [6.251, 3.898, 12.503], [3.228, 3.572, 12.413], [4.462, 0.823, 12.497], [1.428, 0.977, 12.673], [4.492, 2.861, 14.784], [9.011, 5.492, 14.746], [5.553, 5.897, 15.37], [7.607, 3.044, 14.756], [4.436, 4.46, 17.408], [6.144, 1.912, 17.06], [3.103, 2.101, 17.408], [7.561, 4.712, 17.157], [4.421, 1.008, 19.563], [2.643, 3.919, 19.632], [6.048, 3.853, 19.559], [1.241, 1.104, 19.543]]}}], "notes_on_the_results": {"notes": ["in cell 1 one or more of the contact's atoms have at least four N neighbours, as in their nitride, which the mixed layer's thickness can miss; the barrier is that of this reacted interface", "the search could add or remove atoms at the chemical potentials given, as if from a reservoir, and the interface energy includes what that gained; had the two crystals been their only source, with pure elements left over or the alloy's proportions shifted, the same cells would give 1.82 J/m², or less if those elements reacted in turn", "the bulk lattices, and any relaxation that isn't's, with its printed forces, are from older builds, which hold a lanthanide's 4f shell in the core by other PAW files: pslibrary's, with an added f projector"]}, "run_times": ["structure search with the learned potential PET-MAD, 2 runs (91 to 92 atoms): 366 to 417 s each on 16 vCPUs (Intel Xeon).", "r²SCAN relaxation in our DFT code, 2 runs (91 to 92 atoms): 326 to 461 s each on 16 vCPUs (Intel Xeon).", "r²SCAN single point of a contact's cell in our DFT code, 2 runs (91 to 92 atoms): 57 to 67 s each on 16 vCPUs (AMD EPYC).", "r²SCAN single point of the bulk semiconductor in our DFT code (4 atoms): 4 s on 16 vCPUs (AMD EPYC).", "r²SCAN single points of the bulk references in our DFT code, 2 runs (4 atoms): 5 to 7 s each on 8 vCPUs (AMD EPYC, Intel Xeon).", "r²SCAN single points of the bulk references in our DFT code, 4 runs (1 to 4 atoms): 4 to 7 s each on 16 vCPUs (AMD EPYC, Intel Xeon)."]}